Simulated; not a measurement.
{"formula": "Co3Ge4", "space_group": "C2/m", "property": "magnetic moments under pressure", "method": {"name": "r²SCAN, from cells of slightly less and more volume with the shape and atoms relaxed, at 0 K", "program": "dft", "known_error": "In our tests of r²SCAN on three strongly magnetic metals, the net moment's fall with pressure was within 12% of the measured one in two of them, but three times too small in YFe₂, and in 29 crystals whose d ln m/d ln V was 1 or more, another meta-GGA found no magnetic order in half, and typically differed by a factor of two in the rest."}, "notes": ["The remaining notes are on the crystal's structure and ground state.", "r²SCAN puts the magnetic metals Cr, Fe and Co too low in energy beside many of their compounds, so one that has been made can seem unstable, most of all where that element is among its competing phases.", "r²SCAN can give a metal moments that are too large, or that the real one lacks, and can choose the wrong order."], "structure": {"cell": {"a": 11.309, "b": 3.709, "c": 4.831, "beta": 104.12}, "sites": [["Co", "2a", 0, 0, 0], ["Co", "4i", 0.2163, 0, 0.3504], ["Ge", "4i", 0.1748, 0, 0.8331], ["Ge", "4i", 0.4402, 0, 0.6892]], "relaxed_in": "r²SCAN", "starting_structure": "a calculated one from the Alexandria database"}, "values": {"log_moment_slope_with_log_volume": 2.4, "hydrostatic_bulk_modulus_GPa": 129}, "ground_state": {"method": "r²SCAN", "program": "dft", "energy_above_hull_meV_per_atom": 76, "magnetic_order": "antiferromagnetic"}, "notes_on_the_results": {"notes": ["With 2% less and more volume (steps of 0.02 in ln V), and the shape and atoms relaxed, in the same magnetic order, the pressure changes by +2.71 and −2.46 GPa, which is a bulk modulus of 129 GPa. Each 1% of volume changes a by 0.35%, b by 0.30% and c by 0.32%, and the angles too.", "The integral of the spin density's size, which is 0.48 μB per atom, changes by −4.98% when squeezed and by +4.61% when stretched, so d ln m/d ln V is 2.40."]}, "run_times": {"this_property": ["r²SCAN relaxation in a fixed cell, 9 runs (14 atoms, 525 k-points, spin-polarised): from 33 s (2 steps) to 71 s (4 steps) on 16 vCPUs (AMD EPYC), summing to 8.0 min."]}}